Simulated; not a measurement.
{"series": "Guests put into the same voids of amorphous Ta₃₉Al₁₄N₄₇, in which only the guest changes", "guest": "Si", "host": "amorphous Ta₃₉Al₁₄N₄₇", "what": "One extra Si atom, put in turn into each cell's roomiest void and the roomiest that lies 4.5 Å or more from that, and the lowest way that was found out of the place in which it comes to rest. That can be the site of a host atom, which it has pushed away. These are single hops, often uphill or with neighbours moving too, and not a path across the film.", "method": "Plane-wave PAW DFT in our DFT code, in neutral cells at the host's own lattice, with a Gaussian smearing of 0.1 eV and no vibrational terms. r²SCAN relaxed the atoms to about 0.025 eV/Å, and ran climbing-image elastic bands to 0.06, at the one k-point (¼, ¼, ¼) and without the program's default test that a top has only one unstable direction. Its energies are single points with a search for lower electronic states, on a shifted 2×2×2 mesh, with a smooth cutoff centred on 510 eV, and are extrapolated to no smearing. PBEsol and RPBE have the same structures, scaled to the host's volume in that functional, with no relaxation or search of their own, so a very low barrier can come out negative. They start from r²SCAN's state, or for a foreign guest from V to Ni afresh, with a moment on it.", "search": "The learned potential PET-MAD-S 1.6 let the guest fall, up to six times, to any lower state that it found within 2 Å or behind a barrier under 0.3 eV. It then pulled it in up to 16 directions until it rested in a well 2 Å or more away, and relaxed up to six of those paths. r²SCAN ran up to four of the lowest. From r²SCAN's start, another learned potential then made bands to up to 32 points around the guest, and r²SCAN ran up to three of the lowest. Where r²SCAN met a lower start, both searches proposed again from there, for up to six rounds in all. r²SCAN's lowest band from the last start that moves the guest 1.8 Å or more is given, with any that ends in a well preferred.", "definitions": "The solution energy is the cell's with the guest, less the host's and that of an atom of the guest's element. Where the host relaxed to a lower state once the guest was taken out, that state is the reference (host_settled_by_eV). The barrier is the path's top over its start, and the top over the element is the sum of those two. Any settling of the glass along the path counts in its top and end. Where the guest's resting place includes the chief moves of a still lower state, which the same cell reached once a guest was taken out in another run, that one is the reference (host_settled_in_another_run_by_eV). An element's reference is its crystal, relaxed in each functional: diamond-type Si. A rate is (kT/h) exp(−barrier/kT), with that prefactor assumed, for a guest that is already at the start. It ignores the hop back, and so is no rate of diffusion. Neighbours lie within 0.45 Å of the sum of the two covalent radii. Charges and volumes are Bader's, and are null where the program warned of unstable basins at or beside the guest, and for Be, whose charges proved erratic. Moments are Hirshfeld's, and in a host that is otherwise no magnet a small one on the cell alone may be an artefact. atoms_near lists those within 3.6 Å of the guest, by their x, y and z from it in Å. band is at the one k-point, and gives each image's distance of the guest from its start in Å, and its energy in eV. Of the other bands, an unfinished one was usually stopped as too high, so its top is no saddle, and one to no well ends under 0.05 eV below its top. band's_warnings are the program's own codes. estimated_change_at_a_relaxed_volume_eV comes from the pressures and the bulk modulus, and isn't included in any value.", "lab_check": "This missed its check. It rests on three loose measurements of Cu's activation energy, with a mark of 25% on average. The last probably includes the energy of solution, and our mean top over the element is 58% under it. We found no value that we could use for amorphous Ta–N, Ta–Si–N, Ti–Si–N, W–N or a carbide. In 32 scored cases in metallic glasses the same barrier was on average 53% off, and too low in all. So these single hops' barriers and rates shouldn't be taken for those of long-range diffusion. No solution energy was checked.", "known_errors": "Sites differ, so in nitrides and carbides a case's mean solution energy has a standard error of about 0.24 eV (34% of its typical size), and its mean barrier one of 0.23 eV (18%). In other hosts those are 0.16 eV (26%) and 0.18 eV (16%). A missed path leaves a barrier too high, and a missed site leaves a solution energy too high and usually its barrier too low. A settling of the glass that no run exposed counts as binding, and leaves a solution energy too low. The later rounds of the search lowered the first round's top by over 0.1 eV in 161 of 791 voids. In 5% of hops the motion across the top is chiefly the host's, so the barrier of the guest's own step may differ. In 15 cases, a search twice as hard from another seed moved 90 solution energies by a mean of 0.24 eV (31% of their mean size): 22 down and 14 up by over 0.1 eV, and at worst by 2.0. It moved 88 barriers by a mean of 0.29 eV (22% of their mean size): 22 down and 24 up by over 0.1 eV, and at worst by 2.5. It moved those 15 cases' mean barriers by a mean of 0.16 eV (12% of their mean size). Going from the one k-point to the mesh moved 1309 barriers of voids and vacancies by a mean of 0.05 eV (5% of their mean size), and a 3×3×3 mesh then moved 16 voids' barriers by a mean of 0.02 eV (1% of their mean size). VASP's r²SCAN, on the same structures, differed from 23 barriers by a mean of 0.005 eV (0.5% of their mean size). The test of a top's order left 13 voids' barriers unchanged, 12 of them in metallic glasses. Three more, in trial cells of nitrides, gave no comparison, as the repeat found a lower start. No larger cell was tried.", "the_host": {"cells": "3 periodic cells with no surface, chosen from four or five for a low energy and no strong Bragg peak, though so small a cell can be partly ordered or demixed. Learned potentials quenched them from the melt (NEP89, under 1 GPa, at about 500 and 600 K/ps; PET-MAD-S 1.6 at about 200 K/ps), with springs to keep hot anions from pairing. The learned PET-MAD-S 1.6 annealed each briefly and kept whichever of 430 or more local disturbances, swaps of unlike atoms among them, lowered it, and r²SCAN relaxed it to about zero stress. Such a glass can still settle further, and a deposited film can be more porous, less pure or crystalline.", "atoms_in_a_cell": {"Al": 16, "N": 52, "Ta": 44}, "in_r²SCAN_without_spin": {"density_g_cm3": 11.05, "one_cell's_rough_bulk_modulus_GPa": 220, "states_at_the_Fermi_level_per_eV_and_atom": 0.23}}, "over_the_voids": {"solution_energy_eV": {"count": 6, "mean": {"r²SCAN": 1.73, "PBEsol": 1.37, "RPBE": 1.67}, "r²SCAN's_range": [1.17, 2.77], "r²SCAN's_standard_error": 0.27, "methods'_agreement_beyond_0.05_eV": {"on_each_member's_sign": {"agree": 6, "disagree": 0}, "on_each_pair's_order": {"agree": 14, "disagree": 0, "too_close_to_tell": 1}}}, "barrier_eV": {"count": 6, "mean": {"r²SCAN": 1.24, "PBEsol": 1.15, "RPBE": 1.09}, "r²SCAN's_range": [0.91, 1.82], "r²SCAN's_standard_error": 0.14, "methods'_agreement_beyond_0.05_eV": {"on_each_member's_sign": {"agree": 6, "disagree": 0}, "on_each_pair's_order": {"agree": 10, "disagree": 5}}}, "top_over_the_element_eV": {"count": 6, "mean": {"r²SCAN": 2.97, "PBEsol": 2.52, "RPBE": 2.76}, "r²SCAN's_range": [2.14, 3.74], "r²SCAN's_standard_error": 0.26, "methods'_agreement_beyond_0.05_eV": {"on_each_member's_sign": {"agree": 6, "disagree": 0}, "on_each_pair's_order": {"agree": 12, "disagree": 1, "too_close_to_tell": 2}}}}, "voids": [{"cell": 1, "solution_energy_eV": {"r²SCAN": 2.77, "PBEsol": 2.72, "RPBE": 2.46}, "barrier_eV": {"r²SCAN": 0.93, "PBEsol": 0.83, "RPBE": 1.1}, "top_over_the_element_eV": {"r²SCAN": 3.71, "PBEsol": 3.55, "RPBE": 3.56}, "end_over_start_eV": {"r²SCAN": 0.57, "PBEsol": 0.5, "RPBE": 0.82}, "log10_of_the_hop's_rate_per_s": {"100 °C": {"r²SCAN": 0.3, "PBEsol": 1.6, "RPBE": -1.9, "spread": 3.5}, "400 °C": {"r²SCAN": 6.2, "PBEsol": 6.9, "RPBE": 4.9, "spread": 2.0}}, "in_r²SCAN": {"start's_distance_from_the_void_Å": 3.4, "at_the_start": {"neighbours": {"N": {"count": 1, "shortest_Å": 1.78, "mean_Å": 1.78}, "Ta": {"count": 6, "shortest_Å": 2.5, "mean_Å": 2.67}}, "charge_e": 0.01, "volume_Å³": 14.8, "moment_μB": 0.0, "atoms_near": "N -0.36 0.08 -1.75; Ta 1.36 -1.72 1.19; Ta -1.52 -0.99 1.77; Ta 0.94 1.78 -1.63; Ta -2.18 -0.79 -1.23; Ta -1.42 1.99 0.97; N 2.47 0.78 -0.95; N 2.25 0.12 1.76; Ta 0.73 0.82 2.96; N -0.52 3.06 -0.72; N 1.10 -3.01 -0.33; N 0.17 -1.21 3.09; N -2.89 1.74 -0.54; Ta -0.90 -3.41 0.45"}, "host_atoms_displaced_over_1_Å_at_the_start": {"N": 2, "Ta": 1}, "rise_in_the_cell's_pressure_on_insertion_GPa": 3.98, "estimated_change_at_a_relaxed_volume_eV": {"solution_energy": -0.28, "barrier": 0.16}, "at_the_top": {"neighbours": {"N": {"count": 2, "shortest_Å": 1.72, "mean_Å": 1.73}, "Ta": {"count": 5, "shortest_Å": 2.45, "mean_Å": 2.79}}, "charge_e": 1.54, "volume_Å³": 9.4, "moment_μB": 0.0}, "moving_most_across_the_top": "N, 2.5 Å from the guest", "at_the_end": {"neighbours": {"N": {"count": 3, "shortest_Å": 1.77, "mean_Å": 1.78}, "Ta": {"count": 6, "shortest_Å": 2.52, "mean_Å": 2.88}}, "charge_e": 1.99, "volume_Å³": 7.3, "moment_μB": 0.0}, "jump_Å": 2.09, "neighbours_left_behind": 3, "other_atoms_that_moved_over_1_Å": [], "band": [[0.0, 0.0], [0.0, -0.06], [0.2, 0.06], [0.5, 0.47], [0.9, 0.57], [1.2, 0.83], [1.8, 0.77], [1.9, 0.72], [1.9, 0.94], [2.1, 0.55], [2.1, 0.61]], "band's_warnings": ["neb_end_point"], "other_bands'_tops_eV": ["1.08", "1.08", "2.52 (unfinished)"], "moved_with_spin": false, "rise_in_the_cell's_pressure_from_start_to_top_GPa": -1.27}}, {"cell": 1, "solution_energy_eV": {"r²SCAN": 2.34, "PBEsol": 1.77, "RPBE": 2.34}, "barrier_eV": {"r²SCAN": 1.39, "PBEsol": 1.49, "RPBE": 1.2}, "top_over_the_element_eV": {"r²SCAN": 3.74, "PBEsol": 3.26, "RPBE": 3.54}, "end_over_start_eV": {"r²SCAN": -0.68, "PBEsol": -0.21, "RPBE": -0.71}, "log10_of_the_hop's_rate_per_s": {"100 °C": {"r²SCAN": -5.9, "PBEsol": -7.2, "RPBE": -3.3, "spread": 3.9}, "400 °C": {"r²SCAN": 2.7, "PBEsol": 2.0, "RPBE": 4.2, "spread": 2.2}}, "in_r²SCAN": {"start's_distance_from_the_void_Å": 1.7, "at_the_start": {"neighbours": {"Al": {"count": 1, "shortest_Å": 2.75, "mean_Å": 2.75}, "N": {"count": 3, "shortest_Å": 1.74, "mean_Å": 1.77}, "Ta": {"count": 3, "shortest_Å": 2.58, "mean_Å": 2.82}}, "charge_e": 2.1, "volume_Å³": 7.0, "moment_μB": 0.0}, "host_atoms_displaced_over_1_Å_at_the_start": {"N": 2, "Ta": 1}, "rise_in_the_cell's_pressure_on_insertion_GPa": 1.06, "estimated_change_at_a_relaxed_volume_eV": {"solution_energy": -0.02, "barrier": -0.05}, "at_the_top": {"neighbours": {"Al": {"count": 1, "shortest_Å": 2.7, "mean_Å": 2.7}, "N": {"count": 2, "shortest_Å": 1.69, "mean_Å": 1.73}, "Ta": {"count": 4, "shortest_Å": 2.46, "mean_Å": 2.59}}, "charge_e": 1.31, "volume_Å³": 9.2, "moment_μB": 0.0, "atoms_near": "N 1.18 0.87 -0.85; N -1.68 -0.38 -0.39; Ta -0.93 -2.02 1.06; Ta 0.07 0.37 2.54; Ta 0.94 2.38 0.69; N 0.40 -1.81 -1.92; Ta 2.49 -0.65 0.76; Al -2.06 1.25 -1.22; N -0.92 2.53 -0.42; Al 0.34 2.09 -2.16; N 2.08 1.07 2.06; Al -0.73 -0.86 -3.00; N 1.59 -2.69 0.74; N -1.12 1.05 -2.89; Ta -2.94 -0.03 1.52; N -1.49 -1.19 2.72; N -0.28 2.45 2.46"}, "moving_most_across_the_top": "the guest", "at_the_end": {"neighbours": {"N": {"count": 1, "shortest_Å": 1.77, "mean_Å": 1.77}, "Ta": {"count": 7, "shortest_Å": 2.65, "mean_Å": 2.8}}, "charge_e": 0.16, "volume_Å³": 14.5, "moment_μB": 0.0}, "jump_Å": 3.56, "neighbours_left_behind": 6, "other_atoms_that_moved_over_1_Å": ["Ta 2.0", "Ta 1.9", "N 1.7", "N 1.5", "Ta 1.0"], "band": [[0.0, 0.0], [0.1, 0.53], [0.9, 1.47], [1.3, 0.78], [1.7, 1.05], [2.0, 0.7], [2.4, 0.76], [3.0, 0.67], [3.3, 0.73], [3.5, 0.3], [3.6, -0.77]], "other_bands'_tops_eV": ["1.61 (unfinished)", "2.08 (unfinished)", "3.04 (unfinished)", "3.28 (unfinished)"], "proposed_paths_that_gave_no_band": 1, "moved_with_spin": false, "rise_in_the_cell's_pressure_from_start_to_top_GPa": 0.96}}, {"cell": 2, "solution_energy_eV": {"r²SCAN": 1.23, "PBEsol": 0.79, "RPBE": 1.18}, "barrier_eV": {"r²SCAN": 0.91, "PBEsol": 1.08, "RPBE": 0.67}, "top_over_the_element_eV": {"r²SCAN": 2.14, "PBEsol": 1.87, "RPBE": 1.85}, "end_over_start_eV": {"r²SCAN": 0.83, "PBEsol": 1.0, "RPBE": 0.6}, "log10_of_the_hop's_rate_per_s": {"100 °C": {"r²SCAN": 0.6, "PBEsol": -1.6, "RPBE": 3.9, "spread": 5.5}, "400 °C": {"r²SCAN": 6.3, "PBEsol": 5.1, "RPBE": 8.2, "spread": 3.1}}, "in_r²SCAN": {"start's_distance_from_the_void_Å": 0.7, "at_the_start": {"neighbours": {"N": {"count": 1, "shortest_Å": 1.88, "mean_Å": 1.88}, "Ta": {"count": 5, "shortest_Å": 2.53, "mean_Å": 2.74}}, "charge_e": 0.06, "volume_Å³": 16.3, "moment_μB": 0.0}, "host_atoms_displaced_over_1_Å_at_the_start": {}, "rise_in_the_cell's_pressure_on_insertion_GPa": 1.5, "estimated_change_at_a_relaxed_volume_eV": {"solution_energy": -0.02, "barrier": -0.11}, "at_the_top": {"neighbours": {"Al": {"count": 1, "shortest_Å": 2.33, "mean_Å": 2.33}, "Ta": {"count": 7, "shortest_Å": 2.46, "mean_Å": 2.81}}, "charge_e": -0.99, "volume_Å³": 18.1, "moment_μB": 0.0, "atoms_near": "N -1.66 -1.13 1.15; Al -0.78 -1.58 -1.52; Ta -0.66 2.31 -0.52; Ta 1.35 1.22 1.75; Ta 2.46 -0.66 -0.01; Ta -0.01 -1.30 2.28; Ta -1.74 0.69 -2.46; N 2.12 -0.82 2.16; Ta -3.13 -0.58 -0.23; Ta 0.99 0.22 -3.05; N -2.72 1.57 -0.74; N 1.24 3.01 0.33; N 2.79 0.18 -1.88; Ta 2.22 2.12 -1.42; N 3.16 1.23 0.57; Ta 0.98 -3.23 -0.68; N 0.21 -3.13 1.48"}, "moving_most_across_the_top": "N, 2.3 Å from the guest", "at_the_end": {"neighbours": {"Al": {"count": 1, "shortest_Å": 2.31, "mean_Å": 2.31}, "Ta": {"count": 7, "shortest_Å": 2.43, "mean_Å": 2.73}}, "charge_e": -1.29, "volume_Å³": 18.8, "moment_μB": 0.0}, "jump_Å": 2.55, "neighbours_left_behind": 3, "other_atoms_that_moved_over_1_Å": [], "band": [[0.0, 0.0], [0.6, 0.23], [1.2, 0.19], [1.2, 0.17], [1.2, 0.2], [1.5, 0.49], [2.0, 0.79], [2.3, 1.0], [2.5, 0.84]], "other_bands'_tops_eV": ["1.31", "2.32 (unfinished)", "3.82 (unfinished)"], "moved_with_spin": false, "rise_in_the_cell's_pressure_from_start_to_top_GPa": 1.56}}, {"cell": 2, "solution_energy_eV": {"r²SCAN": 1.59, "PBEsol": 1.2, "RPBE": 1.57}, "barrier_eV": {"r²SCAN": 1.13, "PBEsol": 1.2, "RPBE": 1.05}, "top_over_the_element_eV": {"r²SCAN": 2.71, "PBEsol": 2.39, "RPBE": 2.62}, "end_over_start_eV": {"r²SCAN": 0.98, "PBEsol": 1.08, "RPBE": 0.94}, "log10_of_the_hop's_rate_per_s": {"100 °C": {"r²SCAN": -2.3, "PBEsol": -3.3, "RPBE": -1.2, "spread": 2.1}, "400 °C": {"r²SCAN": 4.7, "PBEsol": 4.2, "RPBE": 5.3, "spread": 1.1}}, "in_r²SCAN": {"start's_distance_from_the_void_Å": 1.2, "at_the_start": {"neighbours": {"N": {"count": 2, "shortest_Å": 1.75, "mean_Å": 1.75}, "Ta": {"count": 4, "shortest_Å": 2.5, "mean_Å": 2.67}}, "charge_e": 1.17, "volume_Å³": 11.6, "moment_μB": 0.0, "atoms_near": "N 1.27 0.87 0.84; N -0.88 0.98 -1.16; Ta -1.61 -1.50 1.19; Ta 2.26 0.26 -1.16; N -1.71 -1.69 -0.94; Ta -0.33 -0.43 -2.74; Ta 0.15 0.37 2.79; Al -2.65 0.06 -1.03; N -2.73 0.07 0.95; N -0.01 -1.90 2.49; N 2.96 -1.17 0.25; Ta -0.15 2.77 -1.83; N -0.05 3.33 0.08; N -1.26 1.93 2.49; Al -0.49 -3.12 -1.24; N 1.92 2.31 -1.60; Ta 1.94 2.88 0.44"}, "host_atoms_displaced_over_1_Å_at_the_start": {"N": 1}, "rise_in_the_cell's_pressure_on_insertion_GPa": 0.96, "estimated_change_at_a_relaxed_volume_eV": {"solution_energy": 0.0, "barrier": -0.01}, "at_the_top": {"neighbours": {"N": {"count": 2, "shortest_Å": 1.71, "mean_Å": 1.71}, "Ta": {"count": 5, "shortest_Å": 2.43, "mean_Å": 2.91}}, "charge_e": 1.74, "volume_Å³": 8.8, "moment_μB": 0.0, "atoms_near": "N 1.04 1.32 0.32; N 0.76 -1.08 -1.09; Ta -1.97 0.05 1.42; N -0.97 1.22 -1.95; Ta 1.11 1.09 -2.05; N -2.49 -0.58 -0.81; N 2.07 -1.22 1.39; N -0.34 -0.22 2.89; Al -1.81 -2.28 -0.56; N -1.86 -2.05 1.37; Ta 0.56 1.97 2.40; Ta 3.00 0.69 0.75; Ta -2.74 1.44 -0.90; Ta 2.85 -1.69 -0.59; N 3.13 0.42 -1.30; N -1.68 2.07 2.20; Ta 0.75 -2.24 -2.70"}, "moving_most_across_the_top": "the guest", "at_the_end": {"neighbours": {"N": {"count": 3, "shortest_Å": 1.76, "mean_Å": 1.81}, "Ta": {"count": 4, "shortest_Å": 2.43, "mean_Å": 2.78}}, "charge_e": 1.94, "volume_Å³": 7.8, "moment_μB": 0.0}, "jump_Å": 2.61, "neighbours_left_behind": 5, "other_atoms_that_moved_over_1_Å": [], "band": [[0.0, 0.0], [0.1, 0.12], [0.3, 0.43], [1.1, 0.73], [1.5, 0.66], [1.4, 0.25], [1.7, 0.65], [1.6, 0.49], [1.8, 0.49], [2.3], [2.6, 1.18]], "other_bands'_tops_eV": ["1.60 (unfinished)", "2.19 (unfinished)", "2.28 (unfinished)", "2.76 (unfinished)", "3.16 (unfinished)"], "moved_with_spin": false, "rise_in_the_cell's_pressure_from_start_to_top_GPa": 0.41}}, {"cell": 3, "solution_energy_eV": {"r²SCAN": 1.17, "PBEsol": 0.7, "RPBE": 1.2}, "barrier_eV": {"r²SCAN": 1.82, "PBEsol": 1.72, "RPBE": 1.53}, "top_over_the_element_eV": {"r²SCAN": 2.99, "PBEsol": 2.42, "RPBE": 2.73}, "end_over_start_eV": {"r²SCAN": 1.05, "PBEsol": 1.09, "RPBE": 0.8}, "log10_of_the_hop's_rate_per_s": {"100 °C": {"r²SCAN": -11.7, "PBEsol": -10.3, "RPBE": -7.8, "spread": 3.9}, "400 °C": {"r²SCAN": -0.5, "PBEsol": 0.3, "RPBE": 1.7, "spread": 2.2}}, "host_settled_in_another_run_by_eV": {"r²SCAN": 0.27}, "in_r²SCAN": {"start's_distance_from_the_void_Å": 2.8, "at_the_start": {"neighbours": {"Al": {"count": 1, "shortest_Å": 2.49, "mean_Å": 2.49}, "N": {"count": 1, "shortest_Å": 1.93, "mean_Å": 1.93}, "Ta": {"count": 7, "shortest_Å": 2.46, "mean_Å": 2.68}}, "charge_e": -0.43, "volume_Å³": 14.5, "moment_μB": 0.0, "atoms_near": "N -1.57 -0.14 1.11; Ta -0.13 1.37 2.04; Al -2.16 -1.19 -0.31; Ta 0.43 2.37 -0.72; Ta 1.99 0.01 -1.56; Ta 0.46 -2.21 -1.19; Ta 2.03 -1.09 1.39; N 0.51 -2.66 0.87; Ta -0.84 0.52 -2.77; Ta -0.53 -1.63 2.57; N -1.39 2.26 -1.85; N 2.63 -1.84 -0.53; N -0.97 2.99 0.84; N -2.58 -0.41 -2.13; Ta 2.62 1.76 1.25; N -1.58 -2.84 -1.01"}, "host_atoms_displaced_over_1_Å_at_the_start": {"N": 4, "Ta": 2}, "rise_in_the_cell's_pressure_on_insertion_GPa": -0.03, "estimated_change_at_a_relaxed_volume_eV": {"solution_energy": 0.0, "barrier": -0.07}, "at_the_top": {"neighbours": {"Ta": {"count": 5, "shortest_Å": 2.36, "mean_Å": 2.43}}, "charge_e": -0.91, "volume_Å³": 17.4, "moment_μB": 0.0, "atoms_near": "Ta 0.40 -0.73 -2.21; Ta -1.44 1.13 1.53; Ta 1.11 -1.95 0.89; Ta -0.73 1.94 -1.35; Ta 1.77 1.01 1.46; N -2.68 -0.55 0.78; N 1.41 -2.55 -1.15; N 3.01 0.86 -0.30; N 0.21 2.18 2.26; N -2.10 2.56 0.22; N -0.56 -3.24 0.41; N 0.93 3.16 -0.43; Ta -1.63 -2.09 2.06; N 2.06 -0.68 2.58; Ta 2.25 2.06 -1.74; N 2.13 0.28 -2.80; Al -3.15 -1.45 -0.75"}, "moving_most_across_the_top": "the guest", "at_the_end": {"neighbours": {"Ta": {"count": 6, "shortest_Å": 2.46, "mean_Å": 2.54}}, "charge_e": -1.05, "volume_Å³": 18.0, "moment_μB": 0.0}, "jump_Å": 2.21, "neighbours_left_behind": 5, "other_atoms_that_moved_over_1_Å": ["Ta 1.7"], "band": [[0.0, 0.0], [0.1, 0.26], [0.4, 0.59], [0.7, 1.28], [1.3, 1.94], [1.9, 1.89], [2.1, 1.69], [2.3, 1.11], [2.3, 0.96], [2.3, 0.89], [2.3, 1.03], [2.2, 1.18], [2.2, 1.16]], "band's_warnings": ["neb_end_point"], "other_bands'_tops_eV": ["1.96", "2.43", "2.47 (unfinished)", "2.47 (unfinished)", "2.76 (unfinished)"], "moved_with_spin": false, "rise_in_the_cell's_pressure_from_start_to_top_GPa": 1.38}}, {"cell": 3, "doubts": ["Some of these results are doubtful; see the notes after them."], "solution_energy_eV": {"r²SCAN": 1.29, "PBEsol": 1.01, "RPBE": 1.26}, "barrier_eV": {"r²SCAN": 1.22, "PBEsol": 0.59, "RPBE": 1.0}, "top_over_the_element_eV": {"r²SCAN": 2.52, "PBEsol": 1.6, "RPBE": 2.25}, "end_over_start_eV": {"r²SCAN": 1.21, "PBEsol": 0.64, "RPBE": 1.04}, "log10_of_the_hop's_rate_per_s": {"100 °C": {"r²SCAN": -3.7, "PBEsol": 4.9, "RPBE": -0.6, "spread": 8.6}, "400 °C": {"r²SCAN": 4.0, "PBEsol": 8.7, "RPBE": 5.7, "spread": 4.7}}, "in_r²SCAN": {"start's_distance_from_the_void_Å": 2.0, "at_the_start": {"neighbours": {"Al": {"count": 2, "shortest_Å": 2.34, "mean_Å": 2.36}, "Ta": {"count": 5, "shortest_Å": 2.41, "mean_Å": 2.71}}, "charge_e": null, "moment_μB": 0.0, "atoms_near": "Al -2.22 -0.74 -0.09; Al 0.11 -2.28 0.66; Ta -0.56 0.35 -2.32; Ta 2.41 -0.82 -0.13; Ta 1.11 -0.08 2.31; N 2.28 1.06 0.89; Ta 1.58 2.10 -0.78; N -0.53 2.43 -1.25; N -0.94 -0.81 2.82; Ta 0.76 -2.32 -2.15; N -3.12 0.97 -0.46; Al -2.17 2.53 -0.40; N 0.19 1.72 3.15"}, "host_atoms_displaced_over_1_Å_at_the_start": {}, "rise_in_the_cell's_pressure_on_insertion_GPa": 1.59, "estimated_change_at_a_relaxed_volume_eV": {"solution_energy": -0.05, "barrier": 0.04}, "at_the_top": {"neighbours": {"Al": {"count": 1, "shortest_Å": 2.66, "mean_Å": 2.66}, "N": {"count": 2, "shortest_Å": 1.91, "mean_Å": 1.95}, "Ta": {"count": 6, "shortest_Å": 2.7, "mean_Å": 2.88}}, "charge_e": 0.56, "volume_Å³": 14.1, "moment_μB": 0.0, "atoms_near": "N 0.08 0.06 -1.90; N -1.18 1.60 -0.12; N 0.93 -0.54 2.31; Al -1.77 0.78 -1.82; Ta 2.32 0.59 1.25; Ta -1.16 -1.21 2.25; Ta -0.05 2.37 1.62; Ta 2.27 0.03 -1.77; Ta 0.44 2.46 -1.46; Al -1.53 -2.43 -0.98; N 2.85 -1.10 -0.16; Ta 1.77 -2.22 1.35; Al -2.60 1.22 1.30; N -1.30 1.07 2.71; N -2.71 -0.80 -1.55; N -2.92 -0.57 1.40; N -0.22 -2.96 1.55; Ta 0.24 -1.96 -2.99"}, "moving_most_across_the_top": "the guest", "at_the_end": {"neighbours": {"Al": {"count": 1, "shortest_Å": 2.62, "mean_Å": 2.62}, "N": {"count": 2, "shortest_Å": 1.85, "mean_Å": 1.86}, "Ta": {"count": 5, "shortest_Å": 2.77, "mean_Å": 2.85}}, "charge_e": 0.84, "volume_Å³": 13.1, "moment_μB": 0.0}, "jump_Å": 2.5, "neighbours_left_behind": 6, "other_atoms_that_moved_over_1_Å": [], "band": [[0.0, 0.0], [0.4, 0.42], [0.6, 0.36], [1.2, 0.54], [1.7, 1.02], [2.4, 1.18], [2.5, 1.12]], "other_bands'_tops_eV": ["1.26", "1.35", "1.36 (unfinished)", "1.66 (unfinished)"], "moved_with_spin": false, "rise_in_the_cell's_pressure_from_start_to_top_GPa": -1.2}, "notes_on_the_results": {"doubts": ["The end lies under 0.05 eV below the top, on the band or in the single points, so the guest may fall straight back."]}}], "run_times": ["a search for paths on the learned potential PET-MAD-S 1.6 (113 atoms): 4,529 s on 16 vCPUs (Intel Xeon).", "r²SCAN relaxations and elastic bands in our DFT code, for a guest in a void, 14 runs (113 atoms): 34 to 128 s each on one H100.", "searches for saddles and their ends with a learned potential, and not DFT, 7 runs (113 atoms): 27 to 132 s each on one shared H100.", "searches for lower electronic states, and single points in r²SCAN, PBEsol and RPBE, in our DFT code, 6 runs (113 atoms): 100 to 115 s each on one H100.", "a search for paths on the learned potential PET-MAD-S 1.6 (113 atoms): 2,143 s on 4 vCPUs (Intel Xeon).", "r²SCAN relaxation of an element's crystal in our DFT code (2 atoms): 6 s on 8 vCPUs (AMD EPYC).", "PBEsol relaxation of an element's crystal in our DFT code (2 atoms): 5 s on 8 vCPUs (AMD EPYC).", "RPBE relaxation of an element's crystal in our DFT code (2 atoms): 6 s on 8 vCPUs (AMD EPYC).", "searches for lower electronic states, and single points in r²SCAN, PBEsol and RPBE, in our DFT code, 3 runs (112 atoms): 40 to 44 s each on one H200."]}